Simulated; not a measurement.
{"formula": "BaLaCuS3", "space_group": "Pnma", "property": "orbital make-up of the electronic states", "method": {"name": "r²SCAN, with Löwdin's projections of the states", "program": "our DFT code", "known_error": "In our tests on 61 crystals, our DFT code and VASP agreed within 0.05 eV on a centre and 1 point on a share nine times in ten, but another choice of orbitals often changes a share by 10 to 60% of itself, and typically moves a centre by 0.1 eV, or by 0.3 for an early metal's d and 0.7 for a metal's p."}, "notes": ["Our DFT code projects the states on free atoms' orbitals, made orthogonal by Löwdin's method, and our own script averages over energy, so counts and shares are approximate.", "A shell's centre is the mean energy of the middle 80% of its filled states, over all its element's atoms, and its marks are the means around their 10% and 90% points. Its count includes its share of the bonds, so a formally empty shell has one too.", "Energies are from the valence-band top, and states are counted down to −12 eV, or −17 for Ba 5p, La 5d and S 3p. A shell may have gaps between its marks, so its centre is a mean and needn't be a level. Weight in a distant band can pull a mark far out, and the centre too.", "The shares of the highest filled and the lowest empty state are means over any states that are degenerate with them. Those within 0.3 eV can differ, since a flatter band nearby can outweigh that state.", "The rest of the states lies in shells that aren't named, such as most elements' outer s, or in no orbital, as between the atoms. Most metals' empty p shells aren't projected on, so their neighbours' counts and shares take in part of that weight.", "The empty d shell of Ba is projected on for the shares, and not for the counts.", "The d shells of Ba and La are wide enough to take in part of the neighbours' states, so their weight in the filled states can be too high.", "The f shell of La is empty in the free atom, so its count is mixed in from other states, and its weight in the filled states depends much on the projection.", "r²SCAN puts the empty f levels of La too low, so their share of the lowest empty states can be too high.", "These states are calculated without spin–orbit coupling, which would split Ba 5p.", "The remaining notes are on the crystal's structure and ground state.", "r²SCAN puts Cu's and Ag's filled d levels too high, so such a compound's gap is typically 0.6 to 1.1 eV too narrow, and can close."], "values": {"filled_shells": {"Ba 5p": {"electrons_per_atom": 6.0, "centre_eV": -12.72, "lower_mark_eV": -13.5, "upper_mark_eV": -11.6}, "La 5d": {"electrons_per_atom": 1.8, "centre_eV": null, "lower_mark_eV": null, "upper_mark_eV": -1.3}, "La 4f": {"electrons_per_atom": 0.2, "centre_eV": -1.77, "lower_mark_eV": -3.7, "upper_mark_eV": -0.4}, "Cu 3d": {"electrons_per_atom": 9.8, "centre_eV": -1.77, "lower_mark_eV": -3.4, "upper_mark_eV": -0.5}, "S 3p": {"electrons_per_atom": 5.0, "centre_eV": -2.78, "lower_mark_eV": -4.3, "upper_mark_eV": -0.8}}, "shares_within_0.3_eV_of_the_valence_band_top_percent": {"S 3p": 44, "Cu 3d": 44, "Ba 5d": 5, "La 5d": 2, "La 4f": 1, "the rest": 4}, "shares_within_0.3_eV_of_the_conduction_band_bottom_percent": {"La 5d": 43, "Ba 5d": 36, "S 3p": 6, "Cu 3d": 4, "La 4f": 4, "the rest": 7}, "shares_of_the_highest_filled_state_percent": {"S 3p": 51, "Cu 3d": 38, "Ba 5d": 5, "La 5d": 2, "La 4f": 2, "the rest": 3}, "shares_of_the_lowest_empty_state_percent": {"La 5d": 40, "Ba 5d": 40, "Cu 3d": 6, "S 3p": 6, "La 4f": 2, "the rest": 7}}, "structure": {"cell": {"a": 11.367, "b": 4.243, "c": 11.833}, "sites": [["Ba", "4c", 0.1831, 0.25, 0.0087], ["La", "4c", 0.011, 0.25, 0.6814], ["Cu", "4c", 0.2533, 0.25, 0.2918], ["S", "4c", 0.1124, 0.25, 0.4402], ["S", "4c", 0.2747, 0.25, 0.7056], ["S", "4c", 0.4483, 0.25, 0.3498]], "relaxed_in": "r²SCAN", "starting_structure": "a calculated one from the Materials Project"}, "ground_state": {"method": "r²SCAN", "program": "our DFT code", "energy_above_hull_meV_per_atom": 0, "magnetic_order": "none"}, "notes_on_the_results": {"notes": ["Part of La 5d lies far down, among the s bands, which pull its lower mark down to −12.4 eV, and can pull its centre too, which comes out at −4.02 eV, so neither is given as a value.", "The highest energy at which Ba 5p holds most of the states is −12.49 eV, with no empty range between that and the next filled states."]}, "run_times": {"this_property": ["Our DFT code, r²SCAN single point with density of states, 2 runs (24 atoms, 54 k-points, 325-point k-mesh for the density of states): 39 to 45 s each on 16 vCPUs (AMD EPYC).", "Of these, the runs added for the analysis of the shells used 12 vCPU-minutes.", "Of these, the runs added for the analysis of the band edges used 10 vCPU-minutes."]}}